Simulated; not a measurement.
{"formula": "CaLaAuSi3", "space_group": "Fmmm", "property": "Mössbauer parameters", "of": {"nucleus": "197Au"}, "method": {"name": "r²SCAN", "program": "dft", "known_error": "Those of linear gold(I) were 11 to 38% too small, and those of square-planar gold(III) up to 1.9 mm/s off, most of all where the measured one is near zero."}, "notes": ["Spin–orbit coupling is left out, which can move the gradients at and beside Au. In our tests it moved some heavy elements' by next to nothing, and Bi's in Bi₂Se₃ by over half.", "The line was fitted to shifts from −1.47 to +2.45 mm/s, so one outside that range may be further off."], "values": {"sites": {"Au": {"isomer_shift_mm_per_s": null, "quadrupole_splitting_mm_per_s": 1.95, "Vzz_1e21_V_per_m2": 18.0, "asymmetry": 0.32, "Vzz_axis": "along b"}}}, "structure": {"cell": {"a": 8.33, "b": 8.891, "c": 14.271}, "sites": [["Ca", "8h", 0, 0.248, 0], ["La", "8f", 0.25, 0.25, 0.25], ["Au", "8i", 0, 0, 0.3372], ["Si", "8i", 0, 0, 0.1645], ["Si", "16n", 0.245, 0, 0.082]], "relaxed_in": "r²SCAN", "starting_structure": "a calculated one from the Open Quantum Materials Database"}, "ground_state": {"method": "r²SCAN", "program": "dft", "energy_above_hull_meV_per_atom": 41, "magnetic_order": "none"}, "notes_on_the_results": {"notes": ["The parameters are for atoms at rest. Velocities are for the γ ray of 77.3 keV. The splitting has the sign of eQVzz, for the ground level's tabulated quadrupole moment Q of +547 mb (Stone, IAEA, INDC(NDS)-0833, 2021).", "At Au the isomer shift comes out as +4.13 mm/s.", "By Löwdin's projections in the DFT code, Au's d orbitals hold 9.53 electrons, and dxy + dx²−y² − (dxz + dyz)/2 − dz² is −0.08, with z along the axis of Vzz. These counts move charge from anions to cations, so they compare only between sites with like neighbours, and to about 0.03 electron. A positive imbalance makes Vzz more positive, but uneven p orbitals, which aren't counted, often outweigh it.", "The isomer shift is against a source in Pt, from the density at the nucleus by a straight line that is fitted to the measured shifts of 12 sites. It misses those by nearly a fifth of their range, so the shift isn't given as a value.", "The remaining notes are on the crystal's structure and ground state.", "The crystal lies 41 meV per atom above another structure of this formula, one from OQMD in space group Fmmm too but with its atoms arranged differently."]}, "run_times": {"this_property": ["r²SCAN single point with electric field gradients (12 atoms, 768 k-points): 98 s on 4 vCPUs (Intel Xeon).", "r²SCAN single point with electric field gradients on a coarser k-mesh as a check (12 atoms, 360 k-points): 62 s on 4 vCPUs (Intel Xeon).", "r²SCAN single point (12 atoms, 360 k-points): 12 s on 16 vCPUs (Intel Xeon).", "Together these used 14 vCPU-minutes."]}}